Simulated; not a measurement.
{"material": "Ag(001) on MoB₂(01−12) (rhombohedral MoB₂ structure)", "family": "metal films on borides", "design": {"metal": "Ag(001)", "substrate": "MoB2(01-12)"}, "interface": "Ag(001) on MoB₂(01−12) (rhombohedral MoB₂ structure)", "metal_structure": "fcc", "model": "A clean film on a clean face, at 0 K. It is strained to a common cell with at least six of its atoms to a layer, and never to a smaller one or a multiple of that, even where the two lattices match, so it usually meets the face at many different sites. The work of adhesion is the work to part them, or twice the metal's surface energy if that is less. The contact angle follows from it by the Young–Dupré equation.", "method": "r²SCAN+rVV10 with PAW at 450 eV, in the DFT code. The learned potential PET-MAD searched for the face's reconstruction and the film's placing, and DFT relaxed the lowest that it found, with the ceramic's lower half held and the film's outer layers rigid. There is no dipole correction. Each material's crystal and surface energy, and an insulator's band edges, were calculated once beforehand, and aren't among this design's timed runs.", "check_against_measurements": {"summary": "The work of adhesion was compared with published wetting, mostly read at second hand (Samsonov 1973, Passerone 2006 and 2007, and others). Nearly all is of liquid drops, whose works were divided by 0.78, the median ratio of the liquids' measured tensions to the calculated surface energies. On 18 pairs, changes were 1.21 J/m² off, against 1.36 for predicting none. All 18 were calculated to wet fully, though 13 were measured at over 90°, perhaps on oxidised faces. Each value is then twice the metal's surface energy, whatever the substrate. With one disputed pair, Cu on TiB₂, the method is no better than predicting no change. The height is unchecked. Those pairs are all on TiB₂, ZrB₂ and HfB₂, so the other borides are unchecked, as are films of Sb, Bi and compounds.", "properties": {"work of adhesion": {"bar": "missed, with an error in a change of 1.21 J/m² where at most 0.45 was allowed, and 55% of signs right where 80% were needed", "least_change_taken_as_resolved": "1.3 J/m²"}}}, "work_of_adhesion_J_per_m2": 2.43, "work_to_part_J_per_m2": 2.43, "work_to_part_before_sides_relax_J_per_m2": 2.77, "work_to_part_by_PET_MAD_J_per_m2": 1.79, "given_back_as_sides_relax_J_per_m2": {"film": 0.24, "ceramic": 0.11}, "contact_angle_degrees": 29, "metal_surface_energy_J_per_m2": 1.29, "ceramic_surface_energy_mean_of_both_faces_J_per_m2": 3.27, "first_layer_above_highest_ceramic_atom_angstrom": 1.91, "first_layer_to_nearest_ceramic_atom": {"Ag–Mo": {"least_angstrom": 2.69, "mean_angstrom": 2.91, "film_atoms": 8, "film_atoms_near_the_least": 5, "near_means_within_angstrom": 0.35}, "Ag–B": {"least_angstrom": 2.32, "mean_angstrom": 2.57, "film_atoms": 8, "film_atoms_near_the_least": 6, "near_means_within_angstrom": 0.35}}, "in_the_top_angstrom_of_a_cell_of_the_bare_face": "1 Mo and 4 B", "area_angstrom2": 64.7, "film_principal_strains": [0.029, -0.0539], "angle_as_laid_between_film_shortest_in_plane_bond_and_face_shortest_repeat_degrees": 18.8, "k_mesh": [4, 3, 1], "crystals": ["MoB₂ is indexed in R-3m, with a = 3.010 Å, c = 20.848 Å, as DFT relaxed it. It started from the Materials Project's entry mp-2331, which PET-MAD relaxed first."], "structure_relaxed_by_PET_MAD": {"cell_angstrom": [[3.01, 7.163, 0.0], [-9.029, 0.0, 0.0], [0.0, 0.0, 28.312]], "elements": ["Mo", "Mo", "Mo", "B", "B", "B", "B", "B", "B", "B", "B", "B", "B", "B", "B", "Mo", "Mo", "Mo", "Mo", "Mo", "Mo", "B", "B", "B", "B", "B", "B", "B", "B", "B", "B", "B", "B", "Mo", "Mo", "Mo", "Mo", "Mo", "Mo", "B", "B", "B", "B", "B", "B", "B", "B", "B", "B", "B", "B", "Mo", "Mo", "Mo", "Mo", "Mo", "Mo", "B", "B", "B", "B", "B", "B", "B", "B", "B", "B", "B", "B", "Mo", "Mo", "Mo", "Ag", "Ag", "Ag", "Ag", "Ag", "Ag", "Ag", "Ag", "Ag", "Ag", "Ag", "Ag", "Ag", "Ag", "Ag", "Ag", "Ag", "Ag", "Ag", "Ag", "Ag", "Ag", "Ag", "Ag", "Ag", "Ag", "Ag", "Ag", "Ag", "Ag", "Ag", "Ag"], "positions_angstrom": [[-4.514, 6.334, 5.5], [-1.504, 6.334, 5.5], [1.505, 6.334, 5.5], [-6.019, 0.826, 5.688], [-3.009, 0.826, 5.688], [0.0, 0.826, 5.688], [-4.514, 4.21, 6.178], [-1.504, 4.21, 6.178], [1.506, 4.21, 6.178], [-6.018, 4.948, 6.463], [-3.009, 4.948, 6.463], [0.001, 4.948, 6.463], [-4.514, 1.199, 6.361], [-1.505, 1.199, 6.361], [-7.524, 1.199, 6.361], [-6.019, 2.784, 7.095], [-3.009, 2.784, 7.095], [0.0, 2.784, 7.095], [-6.019, 6.914, 7.822], [-3.009, 6.914, 7.822], [0.0, 6.914, 7.822], [-4.514, 1.432, 8.251], [-1.505, 1.432, 8.251], [-7.524, 1.432, 8.251], [-6.019, 4.78, 8.394], [-3.009, 4.78, 8.394], [0.0, 4.78, 8.394], [-4.514, 5.577, 9.05], [-1.505, 5.577, 9.05], [1.505, 5.577, 9.05], [-6.019, 1.691, 9.107], [-3.009, 1.691, 9.107], [0.0, 1.691, 9.107], [-4.514, 3.424, 9.582], [-1.505, 3.424, 9.582], [-7.524, 3.424, 9.582], [-4.513, 0.39, 10.386], [-1.505, 0.389, 10.385], [-7.525, 0.392, 10.388], [-6.021, 2.098, 10.838], [-3.009, 2.102, 10.833], [-0.001, 2.098, 10.838], [-4.514, 5.386, 10.894], [-1.505, 5.384, 10.894], [1.505, 5.384, 10.893], [-6.019, 6.209, 11.566], [-3.011, 6.21, 11.567], [0.001, 6.206, 11.563], [-4.514, 2.36, 11.688], [-1.502, 2.358, 11.693], [-7.526, 2.36, 11.69], [-6.018, 4.059, 12.112], [-3.007, 4.062, 12.111], [0.0, 4.058, 12.112], [-6.026, 1.016, 12.903], [-3.009, 1.01, 12.88], [0.006, 1.019, 12.914], [-4.513, 2.628, 13.493], [-1.503, 2.651, 13.493], [-7.526, 2.683, 13.484], [-6.016, 6.007, 13.428], [-3.017, 6.017, 13.441], [-0.006, 6.023, 13.43], [-4.52, 6.762, 13.94], [-1.51, 6.776, 13.944], [1.505, 6.792, 13.948], [-6.02, 2.97, 14.232], [-3.011, 2.948, 14.22], [-0.006, 2.982, 14.252], [-4.518, 4.632, 14.51], [-1.53, 4.671, 14.513], [1.499, 4.706, 14.498], [-3.528, 5.924, 16.671], [-2.31, 9.29, 16.414], [-4.774, 8.265, 15.697], [-7.336, 7.474, 16.264], [-0.908, 6.705, 16.383], [-6.174, 4.845, 16.823], [-5.906, 10.862, 16.656], [0.329, 10.203, 16.57], [-1.712, 4.855, 18.593], [-0.26, 8.375, 18.58], [-2.835, 7.593, 18.681], [-5.471, 6.778, 18.616], [-8.123, 5.768, 18.605], [-1.362, 11.081, 18.701], [-4.064, 10.123, 18.659], [-6.728, 9.253, 18.656], [-3.633, 5.739, 20.774], [-2.128, 9.321, 20.774], [-4.762, 8.425, 20.774], [-7.395, 7.53, 20.774], [-1.0, 6.635, 20.774], [-6.266, 4.844, 20.774], [-5.89, 11.112, 20.774], [0.505, 10.216, 20.774], [-1.752, 4.844, 22.812], [-0.247, 8.425, 22.812], [-2.881, 7.53, 22.812], [-5.514, 6.635, 22.812], [-8.148, 5.739, 22.812], [-1.376, 11.112, 22.812], [-4.009, 10.216, 22.812], [-6.643, 9.321, 22.812]]}, "structure_relaxed_by_DFT": {"cell_angstrom": [[3.01, 7.163, 0.0], [-9.029, 0.0, 0.0], [0.0, 0.0, 28.312]], "elements": ["Mo", "Mo", "Mo", "B", "B", "B", "B", "B", "B", "B", "B", "B", "B", "B", "B", "Mo", "Mo", "Mo", "Mo", "Mo", "Mo", "B", "B", "B", "B", "B", "B", "B", "B", "B", "B", "B", "B", "Mo", "Mo", "Mo", "Mo", "Mo", "Mo", "B", "B", "B", "B", "B", "B", "B", "B", "B", "B", "B", "B", "Mo", "Mo", "Mo", "Mo", "Mo", "Mo", "B", "B", "B", "B", "B", "B", "B", "B", "B", "B", "B", "B", "Mo", "Mo", "Mo", "Ag", "Ag", "Ag", "Ag", "Ag", "Ag", "Ag", "Ag", "Ag", "Ag", "Ag", "Ag", "Ag", "Ag", "Ag", "Ag", "Ag", "Ag", "Ag", "Ag", "Ag", "Ag", "Ag", "Ag", "Ag", "Ag", "Ag", "Ag", "Ag", "Ag", "Ag", "Ag"], "positions_angstrom": [[-4.514, 6.334, 5.5], [-1.504, 6.334, 5.5], [1.505, 6.334, 5.5], [-6.019, 0.826, 5.688], [-3.009, 0.826, 5.688], [0.0, 0.826, 5.688], [-4.514, 4.21, 6.178], [-1.504, 4.21, 6.178], [1.506, 4.21, 6.178], [-6.018, 4.948, 6.463], [-3.009, 4.948, 6.463], [0.001, 4.948, 6.463], [-4.514, 1.199, 6.361], [-1.505, 1.199, 6.361], [-7.524, 1.199, 6.361], [-6.019, 2.784, 7.095], [-3.009, 2.784, 7.095], [0.0, 2.784, 7.095], [-6.019, 6.914, 7.822], [-3.009, 6.914, 7.822], [0.0, 6.914, 7.822], [-4.514, 1.432, 8.251], [-1.505, 1.432, 8.251], [-7.524, 1.432, 8.251], [-6.019, 4.78, 8.394], [-3.009, 4.78, 8.394], [0.0, 4.78, 8.394], [-4.514, 5.577, 9.05], [-1.505, 5.577, 9.05], [1.505, 5.577, 9.05], [-6.019, 1.691, 9.107], [-3.009, 1.691, 9.107], [0.0, 1.691, 9.107], [-4.514, 3.424, 9.582], [-1.505, 3.424, 9.582], [-7.524, 3.424, 9.582], [-4.515, 0.382, 10.392], [-1.503, 0.383, 10.395], [-7.525, 0.384, 10.396], [-6.021, 2.106, 10.824], [-3.009, 2.106, 10.824], [-0.001, 2.108, 10.826], [-4.513, 5.39, 10.885], [-1.509, 5.388, 10.883], [1.505, 5.388, 10.885], [-6.018, 6.193, 11.564], [-3.01, 6.192, 11.566], [-0.004, 6.189, 11.556], [-4.516, 2.366, 11.682], [-1.502, 2.367, 11.687], [-7.528, 2.369, 11.682], [-6.017, 4.054, 12.115], [-3.007, 4.056, 12.116], [-0.003, 4.056, 12.118], [-6.028, 1.026, 12.868], [-3.012, 1.027, 12.856], [0.003, 1.03, 12.888], [-4.516, 2.634, 13.497], [-1.506, 2.66, 13.494], [-7.527, 2.702, 13.473], [-6.013, 6.002, 13.418], [-3.014, 6.014, 13.421], [-0.006, 6.015, 13.407], [-4.514, 6.768, 13.953], [-1.506, 6.775, 13.96], [1.506, 6.781, 13.932], [-6.023, 2.977, 14.232], [-3.012, 2.95, 14.232], [-0.007, 2.984, 14.266], [-4.516, 4.626, 14.496], [-1.534, 4.675, 14.495], [1.5, 4.7, 14.493], [-3.55, 6.009, 16.586], [-2.297, 9.295, 16.392], [-4.806, 8.369, 15.683], [-7.307, 7.386, 16.227], [-0.916, 6.739, 16.335], [-6.149, 4.823, 16.809], [-5.927, 10.954, 16.649], [0.332, 10.202, 16.53], [-1.735, 4.885, 18.534], [-0.259, 8.387, 18.525], [-2.831, 7.601, 18.62], [-5.46, 6.774, 18.56], [-8.13, 5.787, 18.55], [-1.34, 11.083, 18.634], [-4.068, 10.116, 18.584], [-6.728, 9.237, 18.545], [-3.628, 5.744, 20.666], [-2.123, 9.326, 20.666], [-4.757, 8.431, 20.666], [-7.39, 7.535, 20.666], [-0.995, 6.64, 20.666], [-6.261, 4.849, 20.666], [-5.885, 11.117, 20.666], [0.51, 10.222, 20.666], [-1.747, 4.849, 22.704], [-0.242, 8.431, 22.704], [-2.876, 7.535, 22.704], [-5.509, 6.64, 22.704], [-8.142, 5.744, 22.704], [-1.371, 11.117, 22.704], [-4.004, 10.222, 22.704], [-6.638, 9.326, 22.704]]}, "run_times": ["search of a film's placings with PET-MAD (104 atoms): 93 s on 16 vCPUs (AMD EPYC).", "r²SCAN+rVV10 relaxation of a slab, 5 runs (32 to 104 atoms): 61 to 491 s each on 16 vCPUs (AMD EPYC, Intel Xeon)."]}